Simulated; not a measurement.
{"formula": "RhPd14Cu", "space_group": "Amm2", "property": "orbital make-up of the electronic states", "method": {"name": "r²SCAN, with Löwdin's projections of the states", "program": "our DFT code", "known_error": "In our tests on 61 crystals, our DFT code and VASP agreed within 0.05 eV on a centre and 1 point on a share nine times in ten, but another choice of orbitals often changes a share by 10 to 60% of itself, and typically moves a centre by 0.1 eV, or by 0.3 for an early metal's d and 0.7 for a metal's p."}, "notes": ["Our DFT code projects the states on free atoms' orbitals, made orthogonal by Löwdin's method, and our own script averages over energy, so counts and shares are approximate.", "A shell's centre is the mean energy of the middle 80% of its filled states, over all its element's atoms, and its marks are the means around their 10% and 90% points. Its count includes its share of the bonds, so a formally empty shell has one too.", "Energies are from the Fermi level, and states are counted down to −12 eV. A shell may have gaps between its marks, so its centre is a mean and needn't be a level. Weight in a distant band can pull a mark far out, and the centre too.", "Densities of states are of both spins, and are converged to about 5%, except beside narrow peaks and in dips. Those at the Fermi level are averaged over about 0.1 eV, so beside a steep edge they take in its tail.", "The rest of the states lies in shells that aren't named, such as most elements' outer s, or in no orbital, as between the atoms. Most metals' empty p shells aren't projected on, so their neighbours' counts and shares take in part of that weight.", "The remaining notes are on the crystal's structure and ground state.", "r²SCAN can give a metal moments that are too large, or that the real one lacks, and can choose the wrong order."], "caution": "The crystal's structure or ground state is in some doubt; see the notes after the results.", "values": {"filled_shells": {"Rh 4d": {"electrons_per_atom": 8.2, "centre_eV": -2.53, "lower_mark_eV": -4.8, "upper_mark_eV": -0.4}, "Pd 4d": {"electrons_per_atom": 9.3, "centre_eV": -2.63, "lower_mark_eV": -4.7, "upper_mark_eV": -0.6}, "Cu 3d": {"electrons_per_atom": 9.8, "centre_eV": -2.01, "lower_mark_eV": -3.6, "upper_mark_eV": -0.8}}, "states_at_the_fermi_level_per_eV_per_atom": 1.1, "mean_states_per_eV_per_atom_in_ranges_from_the_fermi_level": {"−1.5 to 0 eV": 1.78, "−0.3 to 0 eV": 1.44, "0 to 0.3 eV": 1.0, "0 to 1.5 eV": 0.49}, "shares_at_the_fermi_level_percent": {"Pd 4d": 82, "Rh 4d": 9, "Cu 3d": 2, "the rest": 7}, "states_at_the_fermi_level_per_eV_per_atom_of_its_element": {"Rh 4d": 1.56, "Pd 4d": 1.02, "Cu 3d": 0.35}}, "structure": {"cell": {"a": 9.021, "b": 5.489, "c": 9.536}, "sites": [["Rh", "2a", 0, 0, 0], ["Pd", "2b", 0.5, 0, 0.1684], ["Pd", "2b", 0.5, 0, 0.6684], ["Pd", "4c", 0.2474, 0, 0.336], ["Pd", "4c", 0.2481, 0, 0.8357], ["Pd", "4d", 0, 0.2505, 0.252], ["Pd", "4e", 0.5, 0.2495, 0.4188], ["Pd", "8f", 0.2437, 0.2492, 0.5836], ["Cu", "2a", 0, 0, 0.5003]], "relaxed_in": "r²SCAN", "starting_structure": "a calculated one from the Alexandria database"}, "ground_state": {"method": "r²SCAN", "program": "our DFT code", "energy_above_hull_meV_per_atom": 33, "magnetic_order": "ferromagnetic"}, "notes_on_the_results": {"notes": ["Within 1.5 eV of the Fermi level the density of states, per eV and atom and averaged over about 0.1 eV, is highest (2.08) at −0.40 eV. Within 1.5 eV of the Fermi level it is lowest (0.23) at +1.10 eV.", "The remaining notes are on the crystal's structure and ground state.", "The ground state leaves out spin–orbit coupling, which is strong on Rh, and can change or remove the moments, and with them the order and any gap."]}, "run_times": {"this_property": ["Our DFT code, r²SCAN single point with density of states (16 atoms, 256 k-points, 1,568-point k-mesh for the density of states, spin-polarised): 4.3 min on 16 vCPUs (AMD EPYC)."]}}